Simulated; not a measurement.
{"formula": "BaLaAuTe3", "space_group": "Pnma", "property": "Mössbauer parameters", "of": {"nucleus": "197Au"}, "method": {"name": "r²SCAN+rVV10", "program": "dft", "known_error": "Those of linear gold(I) were 11 to 38% too small, and those of square-planar gold(III) up to 1.9 mm/s off, most of all where the measured one is near zero."}, "notes": ["Spin–orbit coupling is left out, which can move the gradients at and beside Au and Te. In our tests it moved some heavy elements' by next to nothing, and Bi's in Bi₂Se₃ by over half.", "The remaining notes are on the crystal's structure and ground state.", "Without spin–orbit coupling, a narrow gap in r²SCAN+rVV10 of a compound of Sb, Te, Hg or Tl can be too wide as well as too narrow.", "With spin–orbit coupling a gap in r²SCAN+rVV10 is usually too narrow, so it needn't be nearer the real one than the gap without."], "caution": "The crystal's structure or ground state is in some doubt; see the notes after the results.", "structure": {"cell": {"a": 11.786, "b": 4.556, "c": 15.02}, "sites": [["Ba", "4c", 0.2368, 0.25, 0.0039], ["La", "4c", 0.4883, 0.25, 0.2468], ["Au", "4c", 0.2531, 0.25, 0.717], ["Te", "4c", 0.0709, 0.25, 0.6019], ["Te", "4c", 0.2403, 0.25, 0.3301], ["Te", "4c", 0.4474, 0.25, 0.609]], "relaxed_in": "r²SCAN+rVV10", "starting_structure": "a calculated one from the Open Quantum Materials Database"}, "values": {"sites": {"Au": {"isomer_shift_mm_per_s": null, "quadrupole_splitting_mm_per_s": -0.69, "Vzz_1e21_V_per_m2": -6.21, "asymmetry": 0.51, "Vzz_axis": "at 21° to its shortest bond (to Te)"}}}, "ground_state": {"method": "r²SCAN+rVV10", "program": "dft", "energy_above_hull_meV_per_atom": 0, "magnetic_order": "none"}, "notes_on_the_results": {"notes": ["The parameters are for atoms at rest. Velocities are for the γ ray of 77.3 keV. The splitting has the sign of eQVzz, for the ground level's tabulated quadrupole moment Q of +547 mb (Stone, IAEA, INDC(NDS)-0833, 2021).", "At Au the isomer shift comes out as −0.67 mm/s.", "By Löwdin's projections in the DFT code, Au's d orbitals hold 9.76 electrons, and dxy + dx²−y² − (dxz + dyz)/2 − dz² is +0.02, with z along the axis of Vzz. These counts move charge from anions to cations, so they compare only between sites with like neighbours, and to about 0.03 electron. A positive imbalance makes Vzz more positive, but uneven p orbitals, which aren't counted, often outweigh it.", "The isomer shift is against a source in Pt, from the density at the nucleus by a straight line that is fitted to the measured shifts of 12 sites. It misses those by nearly a fifth of their range, so the shift isn't given as a value.", "The remaining notes are on the crystal's structure and ground state.", "The ground state's band edges weren't searched for again with spin–orbit coupling, so its gap with that may be too wide."]}, "run_times": {"this_property": ["r²SCAN+rVV10 single point with electric field gradients (24 atoms, 60 k-points): 1.7 min on 4 vCPUs (Intel Xeon).", "r²SCAN+rVV10 single point (24 atoms, 60 k-points): 77 s on 16 vCPUs (AMD EPYC).", "Together these used 27 vCPU-minutes."]}}